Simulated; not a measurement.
{"material": "amorphous Ag₁₉Si₇Te₇₄", "family": "selector and phase-change alloys", "design": {"base": "Te", "second": "Si", "second_percent": 7, "third": "Ag", "third_percent": 19, "fourth": null, "fourth_percent": 0}, "nominal_atomic_percent": {"Ag": 19.0, "Si": 7.0, "Te": 74.0}, "method": "One cell of this glass, which learned potentials quenched from the melt and DFT then relaxed. One cell's values scatter about the glass's. The melts were cooled under a load, which was chosen to bring six trial glasses near their measured densities. So fast a quench leaves more disorder than a real glass has, and the composition may really crystallise or unmix. VASP then calculated the cells in r²SCAN+rVV10 at one k-point, without spin. A cell counts as relaxed if no force is over 0.15 eV/Å. A learned potential proposes how the ions follow a strain or a field, and directions in which it slides are pinned. That can leave one cell's modulus a fifth too high. The moduli are Voigt's averages, an upper bound. Neighbours are counted within 0.4 Å of the sum of their covalent radii but not across four-membered rings, and their means are over the atoms. The mean bond length averages each kind of bond's median. The formation energy is from the elements' crystals and molecules, whose runs had their own cutoff and k-meshes, with no correction. The electrons' responses are plain r²SCAN's. The spectrum is of independent electrons on a finer mesh, with the empty bands raised by HSE06's shift. Tauc's line is fitted where α is 100,000 to 400,000 per cm. The index is at 1550 nm, from that spectrum alone. The index leaves out the defects' absorption, below the Tauc gap or under 0.25 eV in r²SCAN. A nearly gapless cell's index can be a fifth from the others'.", "check_against_measurements": {"summary": "Against measurements on chalcogenide films and glasses, this method's mean error, and its root-mean-square error in a change, were: density 3% low and 4% (32 cases, and 1 with no value); Young's modulus 14% low and 20% (32 cases); index 7% high and 11% (18 cases); dielectric constant κ 4% high and 24% (8 cases, and 2 with no value); Tauc gap 22% low and 29% (27 cases). Over amorphous materials of all sorts, they were 1% high and 2% for 50 bond lengths, and 1% high and 13% for 53 coordination numbers. Between like materials the Tauc gap did no better than predicting no change. There were too few cases to judge dielectric constant κ. No formation energy or thermal conductivity was compared.", "properties": {"density": {"bar": "met", "least_change_taken_as_resolved": "10%"}, "Young's modulus": {"bar": "missed, with an error in a change of 20%, against a bar of 13% and 44% for predicting no change", "least_change_taken_as_resolved": "22%"}, "refractive index": {"bar": "missed, with an error in a change of 11%, against a bar of 3.5% and 22% for predicting no change", "least_change_taken_as_resolved": "13%"}, "mean bond length": {"bar": "missed, with an error in a change of 2.7% among films, against a bar of 2% and 22% for predicting no change", "least_change_taken_as_resolved": "4%"}, "mean coordination number": {"bar": "missed, with an error in a change of 13% (15% among films), against a bar of 10% and 69% for predicting no change", "least_change_taken_as_resolved": "17%"}}, "failed": {"Tauc gap, between like materials": "an error in a change of 29%, against a bar of 9% and 24% for predicting no change"}}, "atoms_in_the_cell": {"Ag": 18, "Si": 7, "Te": 72}, "density_g_per_cm3": 6.079, "youngs_modulus_gpa": 27.521, "mean_coordination": 3.32, "mean_bond_length_angstrom": 2.797, "formation_energy_ev_per_atom": 0.049, "refractive_index": 4.832, "bulk_modulus_gpa": 22.535, "shear_modulus_gpa": 10.614, "hse06_gap_between_levels_at_gamma_ev": 0.489, "failures": ["It gave no response to a field. Its gap in r²SCAN is under 0.25 eV, which is too narrow for a finite field."], "structure_from_the_learned_potential": {"cubic_cell_side_angstrom": 14.332, "positions_angstrom": {"Ag": [[11.55, 4.971, 14.017], [9.54, 1.374, 9.341], [12.246, 0.195, 8.492], [14.127, 8.306, 12.104], [13.901, 1.614, 11.332], [9.771, 14.072, 6.596], [11.671, 5.528, 10.06], [8.296, 7.7, 2.23], [1.31, 7.912, 0.353], [4.607, 4.997, 7.821], [8.084, 6.418, 4.91], [5.243, 7.258, 4.689], [0.506, 10.338, 7.012], [8.296, 11.76, 0.229], [1.976, 10.418, 1.647], [12.608, 5.953, 3.933], [10.209, 9.728, 5.578], [3.682, 3.515, 2.384]], "Si": [[1.165, 7.374, 9.334], [8.742, 6.933, 11.583], [5.18, 1.665, 9.328], [12.351, 9.89, 0.457], [10.846, 3.598, 6.369], [6.016, 8.489, 13.427], [12.666, 11.753, 3.743]], "Te": [[13.966, 13.313, 10.382], [9.629, 4.648, 11.93], [7.542, 9.03, 5.495], [0.28, 10.493, 13.877], [0.631, 3.139, 8.844], [8.261, 0.065, 13.293], [0.766, 9.823, 9.866], [12.455, 9.044, 7.266], [3.97, 14.055, 3.609], [3.041, 7.325, 7.606], [3.407, 8.09, 12.765], [10.628, 6.054, 6.083], [0.815, 12.208, 3.514], [5.56, 7.739, 1.623], [11.801, 7.795, 13.488], [11.865, 3.005, 8.59], [4.004, 9.757, 4.795], [6.015, 4.825, 1.196], [2.305, 1.419, 12.3], [11.797, 12.012, 6.101], [7.109, 3.979, 4.268], [11.578, 13.582, 2.378], [1.215, 2.499, 6.078], [5.418, 0.449, 13.742], [5.809, 1.259, 2.143], [8.026, 2.742, 0.131], [5.141, 1.255, 6.831], [4.491, 4.657, 5.056], [14.042, 5.851, 1.37], [10.996, 11.791, 13.802], [5.249, 12.832, 6.918], [11.12, 2.169, 0.141], [11.014, 10.13, 11.355], [4.57, 9.489, 8.581], [2.157, 13.48, 9.325], [7.248, 12.503, 2.854], [10.713, 12.203, 9.491], [13.545, 6.475, 7.946], [7.852, 12.211, 7.604], [2.268, 3.584, 14.068], [1.89, 1.52, 3.225], [0.878, 6.248, 5.123], [4.608, 4.785, 13.056], [8.067, 13.305, 10.259], [1.243, 9.248, 4.436], [9.109, 10.36, 2.848], [9.937, 3.182, 2.926], [11.135, 0.975, 11.909], [7.168, 2.809, 10.398], [13.969, 13.768, 0.134], [13.813, 0.278, 6.089], [3.421, 3.445, 9.797], [1.302, 6.01, 11.515], [7.047, 8.396, 8.206], [2.242, 6.062, 2.557], [5.163, 13.848, 10.638], [8.688, 2.343, 6.714], [5.76, 11.025, 13.439], [2.45, 13.722, 14.219], [12.298, 9.323, 2.955], [9.264, 14.293, 3.781], [10.131, 7.753, 9.626], [3.023, 10.634, 11.659], [4.677, 10.577, 2.044], [7.171, 5.131, 8.791], [12.341, 2.837, 4.484], [13.37, 4.321, 11.862], [1.625, 12.806, 6.626], [13.911, 2.062, 1.053], [8.638, 8.384, 13.635], [6.277, 6.912, 11.141], [10.381, 5.841, 2.103]]}}, "structure_relaxed_by_dft": {"cubic_cell_side_angstrom": 14.571, "positions_angstrom": {"Ag": [[12.049, 5.368, 14.307], [9.688, 1.4, 10.256], [13.004, 0.362, 8.978], [14.429, 8.402, 12.278], [14.375, 1.826, 11.204], [9.588, 13.878, 6.076], [12.029, 5.312, 10.398], [8.53, 7.94, 2.025], [1.583, 8.349, 0.024], [4.758, 4.842, 7.87], [8.794, 6.535, 4.532], [4.798, 7.379, 4.912], [14.323, 10.465, 6.679], [8.504, 11.752, 14.472], [1.947, 10.846, 1.489], [12.817, 6.028, 4.329], [9.246, 10.943, 5.392], [3.292, 3.585, 2.736]], "Si": [[1.241, 7.396, 9.555], [8.534, 6.773, 11.874], [5.291, 1.45, 9.456], [12.578, 10.102, 0.138], [10.853, 3.768, 6.581], [5.894, 9.049, 14.114], [12.66, 11.976, 3.572]], "Te": [[0.107, 13.621, 10.838], [9.747, 4.634, 12.432], [7.388, 8.799, 5.247], [0.291, 10.835, 13.922], [0.98, 3.211, 9.087], [8.341, 0.063, 13.917], [0.53, 9.833, 9.907], [12.653, 8.936, 8.185], [4.266, 14.378, 3.532], [3.358, 7.394, 8.093], [3.78, 8.342, 12.817], [10.817, 6.247, 6.435], [0.587, 12.196, 3.539], [5.601, 7.998, 1.895], [11.906, 8.063, 13.391], [11.62, 2.883, 8.85], [3.51, 9.802, 5.084], [6.675, 5.369, 1.036], [2.474, 1.473, 12.829], [11.793, 12.026, 5.944], [7.409, 4.067, 4.38], [11.617, 13.833, 2.161], [1.369, 2.239, 6.184], [5.588, 0.714, 14.002], [5.694, 1.709, 2.114], [8.406, 3.031, 14.51], [5.163, 0.955, 6.984], [4.725, 4.678, 5.123], [0.002, 6.436, 1.216], [11.139, 11.994, 13.672], [5.26, 12.726, 7.171], [11.696, 2.457, 0.035], [11.267, 10.527, 11.224], [5.059, 9.563, 8.918], [2.396, 13.388, 9.352], [7.255, 12.682, 3.305], [11.038, 12.698, 9.465], [13.839, 6.393, 8.253], [8.0, 12.425, 7.786], [2.458, 3.742, 14.488], [1.88, 1.316, 3.496], [0.879, 6.272, 5.22], [4.836, 4.887, 13.568], [8.337, 13.466, 10.519], [0.826, 9.193, 4.458], [9.211, 10.713, 2.527], [10.219, 3.33, 2.812], [11.877, 0.984, 12.205], [7.212, 2.756, 10.496], [14.276, 14.056, 0.249], [14.119, 0.14, 6.421], [3.672, 3.387, 9.972], [1.456, 6.106, 11.784], [7.346, 8.202, 7.947], [2.318, 6.202, 2.752], [5.366, 14.01, 10.977], [8.556, 2.653, 6.589], [5.777, 11.531, 14.213], [2.51, 13.965, 0.084], [12.224, 9.606, 2.606], [9.262, 0.128, 3.504], [10.256, 7.36, 10.179], [3.065, 10.691, 11.276], [4.455, 10.769, 2.502], [7.44, 4.946, 8.718], [12.319, 2.892, 4.691], [13.844, 4.394, 12.23], [1.471, 12.67, 6.768], [14.254, 2.151, 1.217], [8.379, 8.625, 13.601], [6.301, 6.516, 10.808], [10.721, 6.087, 2.243]]}}, "run_times": ["melt and quench on the learned potential PET-MAD-S 1.6 (with VASP's single points, to correct its pressure), 6 runs (97 to 103 atoms): 6,626 to 7,553 s each on 4 vCPUs (AMD EPYC).", "r²SCAN+rVV10 relaxation in VASP, 6 runs (97 to 103 atoms): 880 to 1,740 s each on 16 vCPUs (AMD EPYC, Intel Xeon).", "a step, with no result, 4 runs: 127 to 158 s each on 16 vCPUs (AMD EPYC, Intel Xeon).", "r²SCAN+rVV10 elastic constants in VASP, 5 runs (97 to 103 atoms): 819 to 3,295 s each on 16 vCPUs (AMD EPYC, Intel Xeon).", "HSE06 levels in VASP, 4 runs (97 to 103 atoms): 281 to 412 s each on 16 vCPUs (AMD EPYC, Intel Xeon).", "r²SCAN optical spectrum in VASP, 4 runs (97 to 103 atoms): 593 to 1,045 s each on 16 vCPUs (AMD EPYC).", "r²SCAN+rVV10 elastic constants in VASP, with no result: 1,377 s on 16 vCPUs (Intel Xeon)."]}